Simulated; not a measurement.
{"film": "amorphous Ga₂O₃", "defect": "an oxygen vacancy", "method": "Plane-wave PAW DFT in VASP 6.6.1, with the potentials In_d, Ga_d_GW, Zn, O and H, at 450 eV, in a periodic amorphous cell of about 72 metal atoms, made self-consistent at the one k-point (¼, ¼, ¼). Each run begins with a rough one in PBEsol, which in a charged cell gives a BRMIX warning, as it starts from neutral atoms. Every run is a single point at a structure that r²SCAN relaxed in our DFT code, in a cell that a learned potential had quenched. A defect's structure is a minimum from a search about one site. It needn't be the lowest there, nor its charge the stable one. The cell has one defect for about 100 O, and a uniform background cancels any charge. Its O are matched to the perfect film's by the least movement, which also names any vacant site, and a distance from the defect is from the nearest of that site and its H. The O K edge is the absorption of X-rays by one O's 1s electron, in the dipole approximation, as the mean of three polarisations. The cell is made self-consistent, without spin, with a whole 1s electron or half of one taken from that O and from the cell, in the meta-GGA r²SCAN or LAK. With that density held, the empty levels are found at four special k-points. A line's energy is its level, plus the cost in total energy of the whole hole in the same functional, plus one constant for each method, which puts crystalline ZnO's highest peak at 537.6 eV, the median of seven published spectra, which span 1.1 eV. Lines are Gaussians, 1 eV wide at half height, and there are no vibrations or excitations of a second electron. Everything is for 528 to 548 eV. The edge is where the cross-section first reaches 0.25 Mb, the mean energy is weighted by it, and a peak is a maximum that stands out by 3% of the highest. An initial-state shift is the depth of r²SCAN's 1s level with no hole, less the mean in the perfect cell. For that, the levels of the half of the atoms that lie furthest from the defect are aligned with the perfect cell's. The O is the hydroxyl's, or at a vacancy the one within 4 Å whose level the vacancy changes most, up or down. It's compared with the O at the same site of the perfect film. A film's spectrum would be the mean over all its O. In, Ga and Zn count as bonded to O within 2.65, 2.35 and 2.5 Å, and to H within 2.45, 2.2 and 2.25, and H to O within 1.3.", "film's_making": "The film is modelled by 8 cubic, periodic and stoichiometric cells of 180 atoms, with no surface and no hydrogen of their own. A learned potential cooled each from a melt, at 10 K/ps from 1,900 to 700 K, at no pressure. r²SCAN relaxed the cells to zero pressure, though a cube keeps a shear stress of about 1 GPa, and aged them: it put a vacancy (neutral, and +2) or a proton at each O, or a hydride beside each metal atom, relaxed, undid that and relaxed again, and kept any form that was over 0.04 eV lower with no O–O or metal–metal bond. A wider search can still find lower ones. A sputtered or ALD film isn't made so, and its structure may differ.", "known_errors": "At three sites in r²SCAN with a whole hole, a 3×3×3 mesh in place of the four k-points changed the cross-section by 1% on average, and moved the edge and peaks by at most 0.1 eV, though a faint peak can come or go. No larger cell was tried, and no second code has repeated a spectrum.", "lab_check": "Six measured peaks of crystalline β-Ga₂O₃, In₂O₃ and Mg(OH)₂ were compared with our nearest ones. On the scale that we had fixed beforehand, from the highest peaks of ZnO and MgO, r²SCAN's with a whole hole were 1.0 eV off on average, or 30% of the peaks' spacing, which misses our bar of 15%. That matched different peaks of MgO, so after seeing the spectra we set the scale here on ZnO alone. On it the miss is 0.5 eV (15%) with a whole hole in either functional, which is no fresh test. Half a hole does as well on the oxides, but gives no separate first peak in the hydroxide. The heights weren't checked, and we found no measured spectrum of a film like these or of a defect.", "series": "O K edges: oxygen vacancies in amorphous Ga₂O₃", "cell": {"name": "cell 2, site 148", "atoms_with_no_defect": "Ga72 O108", "side_Å": 12.88, "film's_density_g/cm³": 5.26}, "charge": "0", "metals_about_the_vacant_site_in_the_perfect_film": "Ga3", "atoms_within_4_Å_of_the_defect_or_described_below,_by_their_numbers_in_this_cell,_xyz_in_Å": "the vacant site: 0.00 0.00 0.00; Ga 19: -0.33 1.29 0.15; Ga 20: 1.44 0.16 -1.05; O 131: -1.74 0.08 0.73; Ga 39: -0.51 -1.14 1.47; O 148: 1.25 -1.67 1.66; O 157: 1.39 -1.90 -1.32; O 143: -1.19 2.34 -1.05; O 124: 0.00 2.51 1.62; O 93: 0.49 -0.07 -3.02; O 150: 1.52 1.90 -1.89; O 73: -0.53 -0.13 3.03; O 113: -1.20 -2.74 0.73; O 109: 3.13 -0.09 -0.22; Ga 14: 0.08 -1.87 -2.62; Ga 0: 0.55 1.43 3.05; Ga 24: 2.98 -0.64 1.57; O 95: 2.19 0.87 2.53; O 144: -1.68 -2.22 -2.29; Ga 58: -3.18 0.87 1.76; Ga 2: -2.39 -2.91 -0.73; Ga 35: -3.04 2.25 -0.69", "about_this_form": ["The film doesn't go back once this defect is undone, so its changes include a lasting rearrangement."], "O": "atom 143", "is": "the most changed O within 4 Å", "neighbours_(and_how_many_O_each_metal_has)": "Ga at 1.81 Å (3 O), Ga at 1.89 Å (4 O), Ga at 1.97 Å (6 O)", "from_the_defect_Å": 2.83, "in_the_perfect_film": "Ga at 1.94 Å (5 O), Ga at 1.97 Å (4 O), Ga at 2.03 Å (6 O), Ga at 2.06 Å (5 O)", "moved_from_there_Å": 0.62, "initial-state_shift_in_r²SCAN_eV": -0.41, "of_which_the_change_from_the_perfect_film_eV": -1.21, "absorption_in_the_perfect_film": {"cross-section_in_Mb_at_every_0.5_eV_from_528_eV": {"r²SCAN, whole hole": "0.00 0.00 0.00 0.00 0.00 0.00 0.00 0.00 0.01 0.04 0.17 0.51 0.95 1.31 1.50 1.37 1.07 0.77 0.62 0.58 0.56 0.63 0.72 0.76 0.76 0.67 0.58 0.53 0.50 0.51 0.49 0.49 0.50 0.45 0.39 0.37 0.37 0.36 0.33 0.33 0.37", "r²SCAN, half a hole": "0.00 0.00 0.00 0.00 0.00 0.00 0.00 0.00 0.02 0.08 0.20 0.41 0.72 1.04 1.26 1.38 1.35 1.12 0.89 0.75 0.72 0.72 0.76 0.88 0.92 0.86 0.77 0.70 0.65 0.62 0.62 0.67 0.65 0.56 0.49 0.45 0.44 0.41 0.38 0.40 0.46", "LAK, whole hole": "0.00 0.00 0.00 0.00 0.00 0.00 0.00 0.00 0.02 0.06 0.22 0.55 0.93 1.23 1.45 1.38 1.03 0.69 0.58 0.55 0.51 0.58 0.68 0.74 0.73 0.63 0.55 0.50 0.49 0.50 0.48 0.48 0.50 0.45 0.39 0.37 0.37 0.35 0.32 0.32 0.36"}, "peaks_in_eV_(and_Mb)": {"r²SCAN, whole hole": "535.0 (1.51), 539.8 (0.78)", "r²SCAN, half a hole": "535.7 (1.40), 539.9 (0.92), 543.7 (0.67)", "LAK, whole hole": "535.1 (1.47), 539.7 (0.75)"}, "edge_eV": {"r²SCAN, whole hole": 533.15, "r²SCAN, half a hole": 533.14, "LAK, whole hole": 533.07}, "mean_energy_eV": {"r²SCAN, whole hole": 539.03, "r²SCAN, half a hole": 539.43, "LAK, whole hole": 539.02}}, "absorption_with_the_defect": {"cross-section_in_Mb_at_every_0.5_eV_from_528_eV": {"r²SCAN, whole hole": "0.00 0.00 0.00 0.00 0.00 0.00 0.00 0.01 0.06 0.14 0.27 0.52 0.88 1.13 1.08 0.82 0.75 0.86 0.92 0.90 0.89 0.87 0.76 0.62 0.57 0.54 0.54 0.57 0.55 0.58 0.59 0.50 0.40 0.34 0.34 0.35 0.36 0.37 0.38 0.39 0.36", "r²SCAN, half a hole": "0.00 0.00 0.00 0.00 0.00 0.00 0.02 0.04 0.10 0.15 0.25 0.44 0.66 0.84 0.92 0.86 0.88 0.97 0.95 0.97 1.07 1.12 0.96 0.83 0.75 0.70 0.69 0.66 0.72 0.80 0.74 0.63 0.50 0.44 0.42 0.44 0.46 0.46 0.46 0.43 0.41", "LAK, whole hole": "0.00 0.00 0.00 0.00 0.00 0.00 0.00 0.02 0.07 0.16 0.29 0.54 0.86 1.08 1.03 0.80 0.77 0.84 0.87 0.86 0.85 0.84 0.70 0.56 0.52 0.51 0.54 0.56 0.53 0.56 0.57 0.49 0.41 0.35 0.34 0.35 0.36 0.36 0.37 0.38 0.36"}, "peaks_in_eV_(and_Mb)": {"r²SCAN, whole hole": "534.7 (1.16), 537.0 (0.92), 542.8 (0.60)", "r²SCAN, half a hole": "535.0 (0.92), 538.3 (1.13), 542.5 (0.80), 546.8 (0.46)", "LAK, whole hole": "534.6 (1.10), 537.0 (0.87), 541.3 (0.56), 542.8 (0.58)"}, "edge_eV": {"r²SCAN, whole hole": 532.93, "r²SCAN, half a hole": 533.02, "LAK, whole hole": 532.87}, "mean_energy_eV": {"r²SCAN, whole hole": 539.14, "r²SCAN, half a hole": 539.58, "LAK, whole hole": 539.13}}, "change_from_the_perfect_film_eV": {"edge": {"r²SCAN, whole hole": -0.22, "r²SCAN, half a hole": -0.13, "LAK, whole hole": -0.2}, "mean energy": {"r²SCAN, whole hole": 0.11, "r²SCAN, half a hole": 0.15, "LAK, whole hole": 0.11}}, "run_times": ["r²SCAN ground state, with core levels and field gradients, in VASP, 2 runs (179 to 180 atoms): 501 to 594 s each on 16 vCPUs (AMD EPYC, Intel Xeon).", "r²SCAN single point with a core hole, and its absorption at that density, in VASP, 2 runs (179 to 180 atoms): 1,865 to 2,432 s each on 16 vCPUs (Intel Xeon).", "r²SCAN single point with half a core hole, and its absorption at that density, in VASP, 2 runs (179 to 180 atoms): 1,875 to 2,417 s each on 16 vCPUs (AMD EPYC).", "LAK single point with a core hole, and its absorption at that density, in VASP, 2 runs (179 to 180 atoms): 1,581 to 1,964 s each on 16 vCPUs (AMD EPYC, Intel Xeon).", "LAK ground state, with core levels and field gradients, in VASP, 2 runs (179 to 180 atoms): 611 to 1,126 s each on 16 vCPUs (AMD EPYC, Intel Xeon)."]}